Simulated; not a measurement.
{"formula": "La2Pd4SnP3", "space_group": "P-4m2", "property": "orbital make-up of the electronic states", "method": {"name": "r²SCAN, with Löwdin's projections of the states", "program": "our DFT code", "known_error": "In our tests on 61 crystals, our DFT code and VASP agreed within 0.05 eV on a centre and 1 point on a share nine times in ten, but another choice of orbitals often changes a share by 10 to 60% of itself, and typically moves a centre by 0.1 eV, or by 0.3 for an early metal's d and 0.7 for a metal's p."}, "notes": ["Our DFT code projects the states on free atoms' orbitals, made orthogonal by Löwdin's method, and our own script averages over energy, so counts and shares are approximate.", "A shell's centre is the mean energy of the middle 80% of its filled states, over all its element's atoms, and its marks are the means around their 10% and 90% points. Its count includes its share of the bonds, so a formally empty shell has one too.", "Energies are from the Fermi level, and states are counted down to −12 eV, or −17 for La 5d, Sn 5s, Sn 5p and P 3p. A shell may have gaps between its marks, so its centre is a mean and needn't be a level. Weight in a distant band can pull a mark far out, and the centre too.", "Densities of states are of both spins, and are converged to about 5%, except beside narrow peaks and in dips. Those at the Fermi level are averaged over about 0.1 eV, so beside a steep edge they take in its tail.", "The rest of the states lies in shells that aren't named, such as most elements' outer s, or in no orbital, as between the atoms. Most metals' empty p shells aren't projected on, so their neighbours' counts and shares take in part of that weight.", "The d shell of La is wide enough to take in part of the neighbours' states, so its weight in the filled states and at the Fermi level can be too high.", "The f shell of La is empty in the free atom, so its count is mixed in from other states, and its weight in the filled states and at the Fermi level depends much on the projection.", "These states are calculated without spin–orbit coupling, which would split Sn 5p."], "structure": {"cell": {"a": 4.226, "c": 10.698}, "sites": [["La", "2g", 0, 0.5, 0.2313], ["Pd", "1a", 0, 0, 0], ["Pd", "1b", 0.5, 0.5, 0], ["Pd", "2g", 0, 0.5, 0.6501], ["Sn", "1c", 0.5, 0.5, 0.5], ["P", "1d", 0, 0, 0.5], ["P", "2g", 0, 0.5, 0.8721]], "relaxed_in": "r²SCAN", "starting_structure": "a calculated one from the Alexandria database"}, "values": {"filled_shells": {"La 5d": {"electrons_per_atom": 2.1, "centre_eV": -2.75, "lower_mark_eV": null, "upper_mark_eV": -0.4}, "La 4f": {"electrons_per_atom": 0.2, "centre_eV": -2.07, "lower_mark_eV": -5.3, "upper_mark_eV": -0.2}, "Pd 4d": {"electrons_per_atom": 9.2, "centre_eV": -3.57, "lower_mark_eV": -5.4, "upper_mark_eV": -1.6}, "Sn 5s": {"electrons_per_atom": 1.4, "centre_eV": -7.39, "lower_mark_eV": -10.2, "upper_mark_eV": -1.5}, "Sn 5p": {"electrons_per_atom": 2.5, "centre_eV": -3.6, "lower_mark_eV": null, "upper_mark_eV": -0.7}, "P 3p": {"electrons_per_atom": 3.6, "centre_eV": -3.82, "lower_mark_eV": -5.9, "upper_mark_eV": -0.7}}, "states_at_the_fermi_level_per_eV_per_atom": 0.4, "mean_states_per_eV_per_atom_in_ranges_from_the_fermi_level": {"−1.5 to 0 eV": 0.58, "−0.3 to 0 eV": 0.47, "0 to 0.3 eV": 0.39, "0 to 1.5 eV": 0.28}, "shares_at_the_fermi_level_percent": {"P 3p": 31, "Pd 4d": 30, "La 5d": 20, "Sn 5p": 6, "La 4f": 4, "Sn 5s": 2, "the rest": 8}, "states_at_the_fermi_level_per_eV_per_atom_of_its_element": {"La 5d": 0.4, "La 4f": 0.078, "Pd 4d": 0.3, "Sn 5s": 0.087, "Sn 5p": 0.23, "P 3p": 0.41}}, "ground_state": {"method": "r²SCAN", "program": "our DFT code", "energy_above_hull_meV_per_atom": 111, "magnetic_order": "none"}, "notes_on_the_results": {"notes": ["Part of La 5d lies far down, among the s bands, which pull its lower mark down to −8.0 eV, so that isn't given as a value.", "Part of Sn 5p lies far down, among the s bands, which pull its lower mark down to −8.3 eV, so that isn't given as a value.", "Within 1.5 eV of the Fermi level the density of states, per eV and atom and averaged over about 0.1 eV, is highest (0.86) at −0.65 eV. It stays above half of that from −1.08 to −0.03 eV. Within 1.5 eV of the Fermi level it is lowest (0.12) at +0.80 eV."]}, "run_times": {"this_property": ["Our DFT code, r²SCAN single point with density of states (10 atoms, 324 k-points, 1,536-point k-mesh for the density of states): 33 s on 16 vCPUs (AMD EPYC)."]}}